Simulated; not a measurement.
{"formula": "CoRh2Pt", "space_group": "P4/mmm", "property": "Bader charges", "method": {"name": "r²SCAN, with Bader's analysis of the density", "program": "our DFT code", "known_error": "In our tests on over 100 crystals, our DFT code's and VASP's mean charges of an element differed by 0.01 e in the median, and by about 0.3 e at most, in perchlorates, where our DFT code's match a calculation with all the electrons."}, "notes": ["A Bader charge is not an oxidation state: in a salt it's usually smaller, and in an alloy it also counts how the atoms share the space.", "Our own script averages the atoms' charges, and gives any maximum of the density on a bond between two like atoms of a non-metal or metalloid to those atoms.", "Electrons between the atoms, as in an electride, count as an atom's unless the density has a maximum there.", "The values leave out spin–orbit coupling.", "The remaining notes are on the crystal's structure and ground state.", "r²SCAN puts the magnetic metals Cr, Fe and Co too low in energy beside many of their compounds, so one that has been made can seem unstable, most of all where that element is among its competing phases.", "r²SCAN can give a metal moments that are too large, or that the real one lacks, and can choose the wrong order."], "structure": {"cell": {"a": 3.825, "c": 3.738}, "sites": [["Co", "1a", 0, 0, 0], ["Rh", "2e", 0, 0.5, 0.5], ["Pt", "1c", 0.5, 0.5, 0]], "relaxed_in": "r²SCAN", "starting_structure": "a calculated one from the Alexandria database"}, "values": {"mean_charges_e": {"Co": 0.61, "Rh": -0.05, "Pt": -0.5}, "mean_basin_volumes_Å3": {"Co": 10.0, "Rh": 14.1, "Pt": 16.4}}, "ground_state": {"method": "r²SCAN", "program": "our DFT code", "energy_above_hull_meV_per_atom": 5, "magnetic_order": "ferromagnetic"}, "run_times": {"this_property": ["Our DFT code, r²SCAN single point with Bader charges (4 atoms, 3,744 k-points, spin-polarised): 92 s on 4 vCPUs (AMD EPYC)."]}}